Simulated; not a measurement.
{"formula": "Cu2Sb", "space_group": "P4/nmm", "property": "electron–phonon coupling and superconductivity", "method": {"name": "Harmonic phonons and their coupling to the electrons by linear response in PBEsol, with spin–orbit coupling, and then the isotropic Eliashberg equations, with an assumed μ* of 0.13, the conventional value (arXiv:cond-mat/9604124), which we take at the phonons' root mean square energy", "program": "dft", "known_error": "In our tests on 11 heavy superconductors it gave 0.4 to 3.4 times the measured transition temperatures, and typically 0.8 times."}, "notes": ["The mesh of phonons stands for a supercell 12 Å wide. The electrons' smearing of 0.4 eV, with which the phonons were calculated, can hide a weak charge-density wave. For the sums over the Fermi surface, the phonons and their coupling were interpolated onto a much denser mesh.", "A transition temperature of zero means that none was found down to 0.1 K.", "It's in PBEsol since we don't run r²SCAN's linear response with spin–orbit coupling."], "caution": "Some of these results are doubtful; see the notes after them.", "values": {"electron_phonon_coupling_lambda": 0.32, "lambda_by_the_element_that_moves": {"Cu": 0.19, "Sb": 0.13}, "three_lowest_branches_share_of_lambda_percent": 30, "most_strongly_coupled_share_of_the_zone_that_gives_half_of_lambda_percent": 46, "superconducting_temperature_K": 0.0, "superconducting_temperature_at_other_mu_star_K": {"0.10": 0.1, "0.16": 0}, "superconducting_temperature_anisotropic_K": 0.0, "sommerfeld_coefficient_with_phonon_enhancement_mJ_per_K2_per_mol_of_formula_units": 2.7, "states_of_both_spins_at_fermi_level_per_eV_per_atom": 0.29, "plasma_energy_eV": 6.4, "root_mean_square_fermi_speed_1e6_m_per_s": 0.92, "coupling_weighted_logarithmic_mean_phonon_energy_meV": 12, "coupling_weighted_root_mean_square_phonon_energy_meV": 14, "lambda_times_mean_square_phonon_energy_meV2": 60, "phonon_energy_below_which_half_of_lambda_lies_meV": 12, "highest_phonon_energy_meV": 27}, "measured": ["The measured superconducting critical temperature is about 0.085 K (quoted by Thakur et al., arXiv:1410.0805, 2014).", "Measured: superconducting temperature 0.085 K."], "structure": {"origin_choice": 2, "cell": {"a": 3.999, "c": 6.057}, "sites": [["Cu", "2a", 0.75, 0.25, 0], ["Cu", "2c", 0.25, 0.25, 0.2654], ["Sb", "2c", 0.25, 0.25, 0.7016]], "relaxed_in": "r²SCAN", "starting_structure": "a measured one from the Crystallography Open Database"}, "ground_state": {"method": "r²SCAN", "program": "dft", "energy_above_hull_meV_per_atom": 31, "magnetic_order": "none"}, "notes_on_the_results": {"notes": ["The values aren't for the structure given, but for the one to which it relaxes again in PBEsol without spin–orbit coupling, where its volume is 2.4% smaller.", "With an eighth of the points on the mesh for the Fermi surface, λ comes out within 1%. The full mesh's density of states is within 3% of the converged one. The phonons' own mesh wasn't refined. At q = (0.5, 0, 0), q = (0.5, 0, 0.5), q = (0.5, 0.5, 0) and q = (0.5, 0.5, 0.5) in the reciprocal axes of the cell that is given, where a distortion would double the primitive cell, the phonons are merely interpolated, so an instability there could be missed."]}, "run_times": {"this_property": ["PBEsol single point, 2 runs (6 atoms): 5 s (96 k-points) and 9 s (968 k-points) on 4 vCPUs (AMD EPYC).", "PBEsol relaxation (6 atoms, 384 k-points, 5 steps): 11 s on 4 vCPUs (AMD EPYC).", "PBEsol+SOC DFPT electron–phonon coupling with its ground state, Boltzmann resistivity and Eliashberg equations (6 atoms, 486 k-points, 18-point q-mesh, 9,216-point fine k- and q-mesh): 16 min on 60 vCPUs (Intel Xeon).", "Together these used 17 vCPU-hours."]}}